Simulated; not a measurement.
{"formula": "Ir5Al", "space_group": "Cmmm", "property": "Bader charges", "method": {"name": "r²SCAN, with Bader's analysis of the density", "program": "our DFT code", "known_error": "In our tests on over 100 crystals, our DFT code's and VASP's mean charges of an element differed by 0.01 e in the median, and by about 0.3 e at most, in perchlorates, where our DFT code's match a calculation with all the electrons."}, "notes": ["Sites are numbered by element in the order of the structure's list, and are given only where an element's atoms differ by 0.05 e or more.", "A Bader charge is not an oxidation state: in a salt it's usually smaller, and in an alloy it also counts how the atoms share the space.", "Our own script averages the atoms' charges, and gives any maximum of the density on a bond between two like atoms of a non-metal or metalloid to those atoms.", "Electrons between the atoms, as in an electride, count as an atom's unless the density has a maximum there.", "The values leave out spin–orbit coupling."], "values": {"mean_charges_e": {"Ir": -0.45, "Al": 2.27}, "charges_of_unlike_sites_e": {"Ir1": -0.77, "Ir2": -0.43, "Ir3": -0.32}, "mean_basin_volumes_Å3": {"Ir": 16.1, "Al": 4.4}}, "structure": {"cell": {"a": 3.843, "b": 11.608, "c": 3.8}, "sites": [["Ir", "2a", 0, 0, 0], ["Ir", "4i", 0, 0.3343, 0], ["Ir", "4j", 0, 0.1701, 0.5], ["Al", "2c", 0.5, 0, 0.5]], "relaxed_in": "r²SCAN", "starting_structure": "a calculated one from the Alexandria database"}, "ground_state": {"method": "r²SCAN", "program": "our DFT code", "energy_above_hull_meV_per_atom": 84, "magnetic_order": "none"}, "run_times": {"this_property": ["Our DFT code, r²SCAN single point with Bader charges (6 atoms, 972 k-points): 26 s on 4 vCPUs (Intel Xeon)."]}}